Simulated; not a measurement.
{"material": "amorphous SiO₂/largely crystalline HfO₂ with an oxide layer of 50% Ga and 50% Ta", "family": "dipole layers between amorphous silica and largely crystalline hafnia", "design": {"dopant": "Ta", "codopant": "Ga", "share": 50}, "added_cations_1e14_per_cm2": {"Ga": 3.63, "Ta": 3.63}, "method": "Learned potentials made this structure. NEP89 quenched the two films, and PET-MAD relaxed them, and then, with every mass set to 25 u, melted the middle of the stack at 5000 K, held it at 3200 K for 4.5 ps, cooled it to 1400 K in 9 ps and then to 100 K, and relaxed it. r²SCAN at 500 eV (PAW, Γ point, dipole correction) then relaxed it for up to 12 steps, towards 0.12 eV/Å. Atoms tagged 0 stayed where the potentials put them, and those tagged 2 moved as one body. The undoped stacks' and crystalline oxides' values were calculated beforehand in the DFT code, with the same PAW files. A threshold shift is the vacuum step of a blank, which is the same stack with a layer of HfO₂, less this stack's.", "check_against_measurements": "This method missed its check: for six elements, differences between mean shifts were 0.32 V off, where 0.25 was allowed and predicting no change gives 0.44. That supports a large change's direction, and not its size. The other quantities are unchecked. No measured shift was compared for Ga.", "limits": "There is no silicon channel, gate metal or fixed charge, and the layer was put at the interface by hand. The potentials have no explicit long-range electrostatics. PET-MAD's energies favour large dipoles more than r²SCAN's do, so it probably exaggerates differences between layers. The slab's free faces can set its gap. The melt's height is fixed by an assumed volume for each oxide, which the added thickness mostly repeats.", "note": "This is one small glass. Its step scatters from glass to glass by 0.6 to 1.2 V, depending on the layer, so only the mean of many is a prediction. A state's shares are as the DFT code divides it among the atoms, and another division would give other shares.", "zero_of_the_shifts": "The blank only adds HfO₂ to HfO₂, which should shift nothing, yet its vacuum step lies 0.26 ± 0.05 V from that of the stack with no layer, for an unknown cause. So the zero of these shifts is unsure by about that much, and those from the blank were mostly more negative than the measured ones.", "threshold_shift_of_all_cells_V": {"mean": 0.022, "standard_error": 0.058, "cells": 127, "mean_from_the_stack_with_no_layer": 0.29}, "r2SCAN": {"vacuum_step_hafnia_less_silica_eV": -1.426, "slab_gap_eV": 4.064, "highest_filled_state_shares": {"O": 0.93, "Si": 0.0, "Hf": 0.07, "Ta": 0.0, "Ga": 0.0}, "lowest_empty_state_shares": {"O": 0.37, "Si": 0.01, "Hf": 0.25, "Ta": 0.35, "Ga": 0.01}, "threshold_shift_V": -0.498, "largest_force_left_eV_per_angstrom": 0.09, "dopants": {"Ga": {"effective_coordination_number": 4.1, "oxygen_bond_angstrom": 1.865, "share_of_its_oxygens_on_Si": 0.28, "share_of_its_oxygens_on_Hf": 0.61}, "Ta": {"effective_coordination_number": 4.96, "oxygen_bond_angstrom": 1.924, "share_of_its_oxygens_on_Si": 0.14, "share_of_its_oxygens_on_Hf": 0.73}}, "Si_O_Si_bridges": 44, "oxygens_on_one_Si": 8, "O_O_bonds": 0}, "structure_from_the_learned_potentials": {"cell_angstrom": [10.5, 10.5, 29.0], "elements": "O O O O O Si O Si O O O O Si O Si O Si O Si O O O O Si O Si Si Si O Si O O O Si O Si Si O Si Si O O Si O O Si O Si O O O O O O O Si Si O O O O Si O O O O O O Si O O Si O O O O Hf O Hf Hf Hf Hf O O O O O O O Hf O O O O O O Hf O Hf Hf O O O O O O Hf O O O O Hf O Hf O O O Hf O Hf O O O O Hf O O O O O Hf Hf Hf O O Hf Hf O O Hf O Hf Hf Hf O Ta Ga Ga O Ta O O Ta O O O O O O Ga O O Ga O O Ta O O", "tags": "111010001010100110011111111010010001111111010010001100111010000001000010112111222221212221211121221211112122112121212222221122122212111112112112111111111111111111111111", "positions_angstrom": [[3.363, 1.991, 9.902], [2.228, 7.729, 9.808], [5.592, 6.608, 11.29], [7.817, 4.798, 7.939], [9.777, 4.991, 12.56], [1.522, 1.25, 6.189], [5.402, 3.393, 7.682], [4.64, 0.647, 6.32], [7.434, 4.759, 11.427], [2.52, 8.545, 5.369], [4.245, 4.77, 9.748], [1.077, 5.396, 6.669], [4.266, 0.724, 9.368], [9.558, 6.74, 7.9], [8.636, 4.002, 6.783], [9.564, 1.115, 9.524], [2.019, 7.516, 11.408], [3.071, 0.876, 6.075], [10.462, 2.067, 8.542], [2.316, 0.246, 20.184], [2.483, 8.786, 12.238], [7.627, 6.79, 9.7], [4.155, 0.218, 12.675], [9.735, 6.605, 12.744], [9.2, 2.708, 11.53], [8.133, 10.402, 13.386], [5.574, 0.574, 12.03], [1.106, 8.886, 6.086], [8.242, 7.12, 12.237], [4.436, 5.568, 5.687], [0.708, 10.421, 5.626], [0.872, 2.985, 9.555], [4.964, 9.688, 5.686], [10.241, 6.297, 6.481], [1.336, 2.779, 5.583], [5.432, 3.298, 13.391], [4.375, 5.523, 11.19], [9.209, 0.257, 12.198], [1.934, 2.381, 10.632], [9.881, 1.274, 11.149], [2.977, 6.19, 11.681], [9.502, 4.956, 9.937], [2.011, 4.146, 6.215], [1.007, 1.183, 11.314], [1.316, 8.785, 7.713], [4.153, 4.334, 8.167], [2.184, 3.47, 11.752], [5.995, 3.208, 6.158], [0.04, 7.7, 5.703], [4.352, 5.691, 7.308], [0.468, 7.214, 11.889], [6.745, 10.072, 12.583], [7.597, 3.036, 6.052], [9.241, 5.176, 5.814], [3.117, 10.096, 9.372], [9.005, 4.274, 11.334], [7.191, 6.376, 11.208], [9.753, 3.099, 7.524], [5.885, 2.134, 12.372], [5.626, 4.54, 5.293], [3.855, 8.33, 7.607], [4.02, 8.399, 5.978], [4.667, 7.1, 5.242], [5.421, 1.825, 5.554], [1.115, 1.322, 7.734], [5.466, 0.446, 10.414], [2.792, 3.655, 7.569], [5.012, 0.698, 7.904], [2.661, 8.774, 8.63], [3.067, 4.83, 5.173], [4.669, 4.498, 12.465], [8.626, 5.834, 8.869], [6.726, 5.19, 17.759], [5.851, 0.389, 20.227], [2.229, 2.086, 23.825], [4.164, 7.201, 17.226], [6.078, 7.03, 17.695], [5.578, 8.543, 19.238], [7.478, 8.484, 23.398], [2.227, 5.897, 22.303], [0.478, 8.485, 23.401], [0.478, 3.233, 23.4], [7.479, 7.011, 22.01], [0.619, 4.434, 17.798], [0.478, 9.735, 21.816], [9.819, 3.725, 15.593], [0.479, 1.762, 22.011], [5.729, 7.339, 23.824], [0.479, 4.485, 21.818], [2.616, 6.571, 18.47], [9.226, 9.778, 23.772], [3.087, 8.228, 19.477], [0.829, 7.252, 18.846], [1.741, 9.884, 14.758], [9.227, 2.086, 23.824], [8.738, 3.325, 19.618], [3.979, 8.484, 23.402], [7.477, 1.761, 22.01], [7.454, 1.836, 19.187], [5.727, 5.897, 22.302], [1.822, 6.58, 16.509], [0.254, 1.954, 18.706], [5.548, 5.652, 20.201], [4.171, 0.067, 18.011], [2.228, 7.337, 23.827], [9.244, 6.219, 16.883], [5.727, 0.648, 22.3], [9.228, 7.337, 23.826], [7.171, 10.443, 18.056], [2.405, 5.493, 20.142], [3.976, 4.483, 21.819], [0.411, 0.042, 19.454], [7.478, 9.734, 21.815], [0.309, 5.448, 15.752], [3.976, 9.734, 21.817], [5.969, 3.136, 19.635], [2.226, 9.779, 23.775], [2.227, 0.648, 22.301], [0.478, 7.012, 22.011], [9.228, 0.649, 22.299], [5.728, 2.088, 23.825], [5.727, 4.529, 23.777], [9.552, 8.591, 16.833], [9.349, 5.754, 19.969], [7.478, 3.233, 23.401], [3.978, 1.761, 22.012], [2.301, 2.986, 19.99], [3.978, 7.01, 22.014], [7.476, 4.484, 21.817], [2.225, 4.528, 23.778], [7.351, 4.893, 19.603], [9.228, 5.898, 22.302], [7.435, 9.334, 19.728], [3.648, 4.517, 17.942], [7.695, 1.069, 14.427], [0.473, 3.794, 19.687], [4.008, 3.941, 19.869], [9.227, 4.527, 23.774], [1.027, 10.102, 17.676], [0.147, 10.01, 15.951], [5.728, 9.779, 23.774], [8.104, 2.692, 15.455], [5.586, 0.323, 16.714], [3.978, 3.233, 23.402], [4.677, 10.038, 15.209], [4.049, 9.757, 19.702], [2.766, 4.109, 13.283], [3.43, 6.63, 15.575], [9.776, 6.781, 14.388], [9.56, 7.19, 18.514], [9.479, 8.928, 19.427], [8.894, 9.319, 14.346], [3.788, 3.501, 16.28], [9.898, 1.308, 16.022], [6.828, 7.839, 16.089], [3.764, 7.695, 14.212], [3.996, 2.914, 14.178], [1.74, 5.069, 14.363], [7.558, 2.342, 17.256], [0.398, 2.62, 16.935], [6.652, 3.66, 14.368], [7.627, 7.329, 19.06], [8.528, 7.816, 15.492], [5.077, 2.219, 16.581], [4.326, 5.071, 15.417], [3.329, 9.468, 13.879], [8.901, 0.634, 20.164], [2.109, 2.728, 16.236]]}, "structure_after_r2SCAN": {"cell_angstrom": [10.5, 10.5, 29.0], "elements": "O O O O O Si O Si O O O O Si O Si O Si O Si O O O O Si O Si Si Si O Si O O O Si O Si Si O Si Si O O Si O O Si O Si O O O O O O O Si Si O O O O Si O O O O O O Si O O Si O O O O Hf O Hf Hf Hf Hf O O O O O O O Hf O O O O O O Hf O Hf Hf O O O O O O Hf O O O O Hf O Hf O O O Hf O Hf O O O O Hf O O O O O Hf Hf Hf O O Hf Hf O O Hf O Hf Hf Hf O Ta Ga Ga O Ta O O Ta O O O O O O Ga O O Ga O O Ta O O", "tags": "111010001010100110011111111010010001111111010010001100111010000001000010112111222221212221211121221211112122112121212222221122122212111112112112111111111111111111111111", "positions_angstrom": [[3.372, 1.989, 9.884], [2.27, 7.696, 9.779], [5.602, 6.626, 11.277], [7.817, 4.798, 7.939], [9.792, 5.006, 12.534], [1.522, 1.25, 6.189], [5.402, 3.393, 7.682], [4.64, 0.647, 6.32], [7.446, 4.766, 11.409], [2.52, 8.545, 5.369], [4.254, 4.775, 9.736], [1.077, 5.396, 6.669], [4.27, 0.718, 9.36], [9.558, 6.74, 7.9], [8.636, 4.002, 6.783], [9.547, 1.121, 9.5], [2.041, 7.5, 11.373], [3.071, 0.876, 6.075], [10.462, 2.067, 8.542], [2.337, 0.402, 20.019], [2.498, 8.774, 12.196], [7.623, 6.79, 9.686], [4.136, 0.275, 12.546], [9.763, 6.625, 12.68], [9.218, 2.715, 11.522], [8.12, 10.408, 13.325], [5.596, 0.584, 11.965], [1.106, 8.886, 6.086], [8.258, 7.128, 12.204], [4.436, 5.568, 5.687], [0.708, 10.421, 5.626], [0.876, 2.981, 9.553], [4.964, 9.688, 5.686], [10.241, 6.297, 6.481], [1.336, 2.779, 5.583], [5.49, 3.307, 13.314], [4.395, 5.536, 11.165], [9.176, 0.25, 12.122], [1.941, 2.362, 10.621], [9.878, 1.275, 11.115], [2.992, 6.175, 11.67], [9.511, 4.957, 9.922], [2.011, 4.146, 6.215], [1.002, 1.161, 11.278], [1.316, 8.785, 7.713], [4.153, 4.334, 8.167], [2.198, 3.43, 11.756], [5.995, 3.208, 6.158], [0.04, 7.7, 5.703], [4.352, 5.691, 7.308], [0.478, 7.21, 11.794], [6.725, 10.051, 12.546], [7.597, 3.036, 6.052], [9.241, 5.176, 5.814], [3.117, 10.094, 9.376], [9.018, 4.279, 11.318], [7.198, 6.383, 11.194], [9.753, 3.099, 7.524], [5.944, 2.133, 12.307], [5.626, 4.54, 5.293], [3.855, 8.33, 7.607], [4.02, 8.399, 5.978], [4.667, 7.1, 5.242], [5.421, 1.825, 5.554], [1.115, 1.322, 7.734], [5.509, 0.443, 10.356], [2.792, 3.655, 7.569], [5.012, 0.698, 7.904], [2.661, 8.774, 8.63], [3.067, 4.83, 5.173], [4.706, 4.48, 12.393], [8.626, 5.834, 8.869], [6.761, 5.334, 17.615], [5.86, 0.566, 20.061], [2.244, 2.268, 23.659], [4.203, 7.325, 17.095], [6.107, 7.166, 17.581], [5.6, 8.687, 19.137], [7.493, 8.665, 23.232], [2.242, 6.079, 22.136], [0.493, 8.666, 23.234], [0.493, 3.415, 23.234], [7.493, 7.192, 21.844], [0.72, 4.597, 17.643], [0.492, 9.917, 21.65], [9.866, 3.829, 15.515], [0.494, 1.944, 21.844], [5.744, 7.52, 23.658], [0.494, 4.667, 21.651], [2.631, 6.721, 18.308], [9.241, 9.959, 23.605], [3.096, 8.37, 19.325], [0.85, 7.395, 18.688], [1.802, 9.887, 14.688], [9.242, 2.268, 23.658], [8.763, 3.491, 19.437], [3.994, 8.665, 23.235], [7.492, 1.943, 21.844], [7.479, 1.996, 19.039], [5.742, 6.079, 22.136], [1.87, 6.774, 16.326], [0.294, 2.116, 18.56], [5.557, 5.821, 20.024], [4.193, 0.17, 17.843], [2.242, 7.519, 23.66], [9.277, 6.352, 16.756], [5.742, 0.83, 22.133], [9.243, 7.518, 23.659], [7.186, 10.567, 17.914], [2.39, 5.636, 19.975], [3.991, 4.665, 21.653], [0.432, 0.207, 19.304], [7.492, 9.916, 21.648], [0.378, 5.546, 15.675], [3.991, 9.915, 21.651], [6.005, 3.305, 19.495], [2.24, 9.96, 23.608], [2.242, 0.83, 22.134], [0.493, 7.193, 21.845], [9.243, 0.83, 22.133], [5.743, 2.269, 23.659], [5.742, 4.711, 23.61], [9.547, 8.722, 16.739], [9.382, 5.913, 19.833], [7.493, 3.415, 23.234], [3.993, 1.943, 21.845], [2.346, 3.136, 19.854], [3.992, 7.192, 21.848], [7.49, 4.666, 21.651], [2.24, 4.71, 23.611], [7.389, 5.052, 19.454], [9.243, 6.08, 22.135], [7.451, 9.484, 19.587], [3.676, 4.673, 17.798], [7.698, 1.089, 14.353], [0.542, 3.975, 19.54], [4.051, 4.095, 19.719], [9.242, 4.708, 23.607], [1.027, 10.232, 17.539], [0.172, 10.084, 15.816], [5.743, 9.961, 23.607], [8.2, 2.74, 15.313], [5.632, 0.466, 16.579], [3.993, 3.415, 23.235], [4.725, 10.197, 15.072], [4.065, 9.899, 19.542], [2.819, 4.112, 13.252], [3.508, 6.736, 15.445], [9.848, 6.856, 14.302], [9.581, 7.364, 18.376], [9.499, 9.092, 19.29], [8.919, 9.346, 14.262], [3.828, 3.608, 16.174], [9.978, 1.401, 15.834], [6.86, 7.939, 15.973], [3.967, 7.79, 14.103], [4.073, 2.92, 14.123], [1.767, 5.088, 14.29], [7.616, 2.425, 17.093], [0.455, 2.725, 16.787], [6.725, 3.704, 14.256], [7.653, 7.474, 18.939], [8.571, 7.846, 15.415], [5.127, 2.364, 16.552], [4.348, 5.155, 15.236], [3.387, 9.519, 13.788], [8.917, 0.806, 20.005], [2.178, 2.783, 16.14]]}, "run_times": ["melt and quench of 2 cells with the learned potential PET-MAD, 64 runs (168 atoms): 1,980 to 5,431 s each on 4 vCPUs (AMD EPYC, Intel Xeon).", "r²SCAN relaxation, 128 runs (168 atoms): 87 to 1,129 s each on 16 vCPUs (AMD EPYC, Intel Xeon).", "HSE06 single point, 4 runs (168 atoms): 411 to 964 s each on 16 vCPUs (AMD EPYC, Intel Xeon)."]}